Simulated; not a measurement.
{"what": "Modifying a surface, as before an etch: OH replaced by Cl, on a rearranged form of hydroxylated β-Ga₂O₃(010), with terminal OH and bridging OH", "coverage": "7 exchanges in the cell, which is 5.1 per nm², or 7/2 for each (1×1) cell of the unreconstructed face", "series": "The coverage changes, through 1, 3, 7 and 10 in the cell.", "method": "Plane-wave PAW DFT in our DFT code, with a smooth cutoff centred on 570 eV, a Γ-centred 2×2 mesh, a dipole correction, and Gaussian smearing of 0.02 eV, extrapolated to zero. Slabs and gases were relaxed in r²SCAN+rVV10. RPBE, rev-vdW-DF2 and HSE06 are single points on the r²SCAN+rVV10 structures and lattice, and of those only rev-vdW-DF2 has dispersion. The cell keeps the untreated lattice, so a modified layer can be strained. Energies have no zero-point, thermal or spin–orbit terms, and none is a barrier. Each slab's energy had a search for lower electronic states, spin-polarised ones included (a lighter one in HSE06). Each gas is the lowest of a few shapes, in each functional's own lowest spin, which needn't be the measured ground state.", "starting_surface": "Ga₄₈H₃₂O₈₈, over 137.4 Å². The slab was cut from the bulk crystal, with 6 planes, of which the lowest 2 are held. Water was split on it, at places that were sought with the learned potential PET-MAD and ranked in r²SCAN+rVV10. Its back has the same ending, which is held too. All that, and any count in its name, describes the surface as it was first made. A further search with nothing added, on learned potentials and then in DFT, found a rearranged form, which is the start here. Its energy against the first, in eV a cell, is -0.88 in r²SCAN+rVV10, +0.19 in RPBE and -0.45 in rev-vdW-DF2. Back bonds broken: 10 Ga–O. New ones: 11 Ga–O. It has 6 fewer OH and 3 more H₂O. Atoms other than H, N, O, S and halogens that lie over 1.2 Å from the first places that they best match: 7 Ga (up to 1.9 Å). A real surface needn't have this form.", "search": "Basin hopping with short anneals, on the learned potentials PET-MAD-XS and PET-MAD-S (1.6), which have no spin, tried 7,061 structures, with the added atoms on the surface, in its bonds and beneath it. From the lowest, 400 more were tried on another learned potential. The lowest from a search that began on the surface as it was first made was a start and a candidate too. The lowest structures at a neighbouring coverage (after a further search) and with other added elements were also tried here, first on a learned potential. The surface's own atoms could move, but none was added or lost beyond the exchange, which fixes only the net composition. A structure didn't count if a molecule had come off (but for a hydride that hydrogen bonds hold), if two like added atoms had bonded, if one lay among the held atoms, or if it stood over 6 Å above the starting top. DFT calculated 22 of them and relaxed 18, with PET-MAD-S choosing the optimiser's steps. The lowest in this cell needn't be the real surface's form, nor one that it can reach.", "known_errors": "This surface's values haven't been checked against measurements. On elemental metals, r²SCAN+rVV10 overbound 14 measured adatoms by a mean 12% of their bonds (0.41 eV), and RPBE erred by 5%. Against nine measured enthalpies of reactions among main-group gases, the bare electronic energies were off by a mean 2% (0.16 eV) in r²SCAN+rVV10, 8% in RPBE, 5% in rev-vdW-DF2 and 2% in HSE06. Against four of tungsten's fluorides, which also lack spin–orbit coupling, r²SCAN+rVV10 overbound by a mean 7% (0.9 eV). Removal energies haven't been checked against measurements, and aren't etch rates. They can jump by several eV between coverages, with how well the hole heals. Of about 1,600 whose remaining atoms another calculation also reached, a fifth were over 10% lower with the rest in its lowest known form. RPBE's removal energies can be far below the others'. In one test each on Si, TiN and HfO₂, relaxing the slabs in RPBE at its own volume raised them by 1, 5 and 19% (up to 0.65 eV), which closed under a fifth of that difference. A second search, twice as hard and from another seed, ended over 0.05 eV a cell above or below the first in 3 of 78 plain overlayers, and in 33 of 76 rebuilt layers. Those 33 differed by a median 3% of the mean reaction energy (0.04 eV), and four by over 10%. On the same structures and one k-point, VASP differed from our DFT code by a mean 0.7% in both 173 reaction energies (0.01 eV) and 100 removal energies (0.03 eV). Lower structures can still have been missed. A rebuilt layer's shift of levels depends on the structure that its search ended in, which all the methods share. In 76 such layers a second search moved it by a mean 22% (0.24 eV) in r²SCAN+rVV10, and by up to 2 eV, with a change of sign. It moved 78 plain overlayers' shifts by a mean 4%, and seven of those by 0.05 to 0.5 eV.", "lowest_structure_in_r²SCAN+rVV10": "Back bonds broken in the cell, besides those of the atoms that were exchanged: 12 (2 of them to the starting surface's bridging OH, NHₓ or F). Added atoms that lie beneath a neighbour: 0. Atoms other than H, N, O, S and halogens that lie over 1.2 Å from the starting places that they best match: 7 Ga (up to 1.9 Å). New bonds among the surface's own atoms: 7 Ga–O. These changes count from the rearranged start. Of the back bonds of the surface as it was first made it breaks fewer (none), so some may only undo that rearrangement. New bonds to the starting surface's terminal groups aren't counted, though those can take part. The starting surface had 3 H₂O more.", "reaction_energies_eV (negative is downhill)": [{"reaction": "OH(surface) + HCl(g) → Cl(surface) + H₂O(g)", "mean_from_the_starting_surface": {"r²SCAN+rVV10": -0.28, "RPBE": -0.35, "rev-vdW-DF2": -0.31, "HSE06": -0.33}, "methods_on_its_sign": "they agree", "mean_from_3_to_7_in_the_cell": {"r²SCAN+rVV10": -0.19, "RPBE": -0.3, "rev-vdW-DF2": -0.27, "HSE06": -0.24}}, {"reaction": "OH(surface) + 1/2 Cl₂(g) → Cl(surface) + 1/2 O₂(g) + 1/2 H₂(g)", "mean_from_the_starting_surface": {"r²SCAN+rVV10": 1.24, "RPBE": 1.1, "rev-vdW-DF2": 1.25, "HSE06": 1.31}, "methods_on_its_sign": "they agree"}], "taking_off_an_atom": {"about": "The energy to take one atom of the surface into the gas, alone or with ligands from within 5 Å. PET-MAD-S ranked up to 12 unlike atoms that have enough within that reach, mostly with only their own and the nearest others, and DFT relaxed what the easiest of those left behind. That had no further search, so each value is an upper bound on its reaction's energy in this cell. A lone atom was taken from a modified site. Bonds and moves are net changes, since a like atom can drop into the hole. Only these products were tried.", "from_this_surface": [{"leaves_as": "GaCl₃(g)", "its_unpaired_electrons_in_r²SCAN+rVV10": 0, "energy_eV": {"r²SCAN+rVV10": 3.98, "RPBE": 1.17, "rev-vdW-DF2": 3.17, "HSE06": 2.85}, "methods_on_the_sign": "they agree", "bonds_cut": {"Ga–O": 4, "Ga–Cl": 2}, "net_bonds_gained_by_the_rest": {"Ga–O": 1}, "its_ligands": "It had 1 of its 3 ligands, and took 2 from other atoms.", "atoms_tried": 8, "largest_move_of_the_rest_Å": 1.18}]}, "the_modified_layer": {"about": "All in r²SCAN+rVV10, as means over each group. For the surface's own atoms, two numbers are the values before and after the modification. Bonds are judged by distance. A back bond joins two of the starting surface's atoms, other than H and terminal groups, and counts as broken once it's 25% longer or another atom has gone into it. ICOHP (more negative for a stronger covalent bond, and not a bond energy) and the bond order ICOBI come from our DFT code's own, still provisional projection, and compare only between bonds of the same elements. Bader's charges are left out where their basins are in doubt. Löwdin's depend on the projection, and show only trends.", "added_atoms": [{"atoms": "7 Cl, bonded to 1 Ga", "height_over_those_Å": 1.94, "Bader_charge_e": -0.61, "Löwdin_charge_e": -0.25, "Cl–Ga": {"length_Å": 2.19, "range_Å": [2.13, 2.23], "ICOHP_eV": -6.64, "ICOBI": 0.82}}], "lowest_and_highest_added_atom_over_the_starting_top_Å": [-0.27, 0.04], "mean_distance_to_the_nearest_like_added_atom_Å": {"Cl": 3.46}, "the_surface's_atoms": [{"atoms": "7 Ga, bonded to 1 Cl of the added atoms", "rise_Å": 0.07, "Bader_charge_e": [1.99, 1.91], "change_of_Löwdin_charge_e": -0.13, "back_bonds_an_atom": {"before": 4.4, "kept": 2.3, "broken": 1.4, "lost_in_the_exchange": 0.7, "new": {"O": 0.9}}, "kept_back_bonds": {"to": "O", "length_Å": [1.904, 1.887], "ICOHP_eV": [-5.32, -5.3], "ICOBI": [0.54, 0.543]}}], "broken_back_bonds_in_the_cell": 12}, "levels_eV": {"about": "The edges are the highest filled and lowest empty levels on the mesh, from the vacuum over the top face. The whole slab's are often states of its untreated back, so the upper half's take only levels with a third or more of their weight above about the starting slab's middle, and can jump by 1 eV or more as a level crosses that share. They are a thin slab's, which may be surface states, and aren't the bulk's ionisation energy or electron affinity.", "edges": {"r²SCAN+rVV10": {"before": {"whole_slab": [-6.31, -2.84], "upper_half": [-6.39, -2.84]}, "after": {"whole_slab": [-6.92, -4.67], "upper_half": [-6.92, -4.67]}}, "HSE06": {"before": {"whole_slab": [-7.13, -2.46], "upper_half": [-7.17, -2.46]}, "after": {"whole_slab": [-7.58, -4.31], "upper_half": [-7.58, -4.31]}}}, "rise_of_the_vacuum_level_over_the_held_atoms'_potential": {"r²SCAN+rVV10": 1.94, "RPBE": 1.91, "rev-vdW-DF2": 1.82, "HSE06": 1.97}}, "other_structures": {"others_that_r²SCAN+rVV10_relaxed_to_within_0.01_to_0.2_eV_a_cell": 7, "some_with_other_sites_or_bonds (which needn't be the next lowest)": [{"r²SCAN+rVV10_energy_above_this_one_eV_a_cell": 0.93, "added_atoms": "5 Cl bonded to 1 Ga; 2 Cl bonded to 2 Ga. Broken bonds of the surface's own: 0."}]}, "structure": {"about": "Relaxed in r²SCAN+rVV10, in Cartesian Å, and without its 104 deepest atoms.", "cell": [[11.595, 0.0, 0.0], [-2.913, 11.854, 0.0], [0.0, 0.0, 31.0]], "added": ["Cl 4.15 0.18 13.81", "Cl 7.30 11.85 13.70", "Cl 4.26 11.79 13.68", "Cl 9.92 4.06 13.52", "Cl -1.27 7.83 13.52", "Cl 4.15 4.06 13.50", "Cl 4.50 7.82 13.50"], "others": ["H 2.13 0.24 13.63", "O 1.35 0.16 13.07", "H 6.37 1.92 12.50", "H 2.37 9.80 12.48", "H 8.15 9.97 12.46", "H -0.32 5.56 12.44", "H 5.48 5.55 12.44", "H 8.97 6.31 12.43", "H 3.18 6.32 12.43", "H 0.65 1.57 12.40", "Ga 10.08 1.07 11.85", "Ga 4.25 1.08 11.85", "Ga 4.43 10.79 11.81", "Ga -1.37 10.82 11.76", "O 0.11 1.99 11.68", "O 5.87 2.02 11.67", "O 5.87 5.97 11.64", "O 0.05 5.98 11.64", "O 2.80 5.91 11.63", "O 8.61 5.90 11.63", "O 8.63 9.82 11.63", "O 2.82 9.81 11.62", "O 0.10 9.75 11.57", "O 8.59 2.11 11.57", "O 5.90 9.73 11.56", "Ga 8.92 3.97 11.55", "Ga -0.25 7.90 11.54", "Ga 5.55 7.89 11.54", "Ga 3.11 3.99 11.53", "O 2.81 2.14 11.52", "O 4.31 0.06 10.29", "O 10.09 0.06 10.27", "O 4.37 11.79 10.25", "Ga 7.22 1.86 10.22", "Ga 1.46 9.99 10.21", "Ga 1.40 1.87 10.21", "Ga 7.27 9.99 10.21", "O -1.41 11.81 10.17", "O 7.42 3.91 10.17", "O 1.24 7.95 10.16", "O 7.05 7.95 10.15", "O 1.62 3.92 10.15", "Ga 0.05 4.87 10.14", "Ga 5.86 4.87 10.14", "Ga 8.62 7.00 10.13", "Ga 2.82 7.00 10.12", "O 10.06 4.00 10.06", "O -1.38 7.87 10.05", "O 4.26 4.02 10.05", "O 4.42 7.86 10.05"]}, "run_times": ["r²SCAN+rVV10 relaxation of the starting surface in our DFT code, with other functionals' single points, 2 runs (168 atoms): 1,103 to 1,606 s each on 16 vCPUs (AMD EPYC, Intel Xeon Platinum 8488C).", "r²SCAN+rVV10 relaxations of a gas in our DFT code, with other functionals' single points, 6 runs (2 to 4 atoms): 29 to 800 s each on 8 vCPUs (AMD EPYC).", "relaxations with the treatment undone, on the learned potential PET-MAD-S (1.6): 725 s on 16 vCPUs (AMD EPYC 9755).", "HSE06 single points in our DFT code, from r²SCAN+rVV10's states, 2 runs (161 to 168 atoms): 64 to 111 s each on one H100.", "basin hopping on the learned potentials PET-MAD-XS and PET-MAD-S (1.6), 4 runs (161 atoms): 3,609 to 3,783 s each on 16 vCPUs (AMD EPYC, Intel Xeon).", "random changes to structures, with no calculation, 2 runs: 9 to 10 s each on 4 vCPUs (Intel Xeon).", "relaxations with a learned potential, and not DFT, 3 runs (161 atoms): 2 to 17 s each on one shared H100.", "r²SCAN+rVV10 relaxations of a coverage's candidates in our DFT code, with other functionals' single points (161 atoms): 6,434 s on 16 vCPUs (Intel Xeon 6975P-C).", "r²SCAN+rVV10 relaxations of the surfaces that products leave behind, in our DFT code, with other functionals' single points (157 atoms): 1,954 s on 16 vCPUs (AMD EPYC 9755)."]}